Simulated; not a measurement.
{"formula": "BaMg(CO3)2", "space_group": "R-3c", "property": "large polarons", "method": {"name": "r²SCAN, by Fröhlich's model and Feynman's solution of it, from the band masses, the Born charges and the vibrations at Γ", "program": "dft", "known_error": "In our tests on six simple semiconductors and halides, the electrons' coupling lay within 20% of the value that follows from measurements in five (listed by Devreese, arXiv:cond-mat/0004497) and was half of it in CuCl (whose measured phonon we took from memory), and holes, edges of d or f bands and compounds of Pb, Bi or Po weren't tested."}, "notes": ["Masses are in electron masses, at the polar phonons' energy from each band edge, and α is the Fröhlich coupling. The model leaves out short-range forces, which can trap a carrier whatever its α.", "The remaining notes are on the crystal's structure and ground state.", "The gap in r²SCAN is typically 20 to 30% too narrow, by our tests."], "caution": "Some of these results are doubtful; see the notes after them.", "values": {"electron_frohlich_coupling": 5.5, "electron_polaron_binding_meV": null, "electron_polaron_mass_m_e": null, "hole_frohlich_coupling": 9.49, "hole_polaron_binding_meV": null, "hole_polaron_mass_m_e": null, "mean_longitudinal_polar_phonon_meV": 41}, "structure": {"cell": {"a": 5.025, "c": 33.491}, "sites": [["Ba", "6a", 0, 0, 0.25], ["Mg", "6b", 0, 0, 0], ["C", "12c", 0, 0, 0.1306], ["O", "36f", 0.0418, 0.482, 0.2962]], "relaxed_in": "r²SCAN", "starting_structure": "a calculated one from the Materials Project"}, "ground_state": {"method": "r²SCAN", "program": "dft", "energy_above_hull_meV_per_atom": 1, "magnetic_order": "none"}, "notes_on_the_results": {"notes": ["ε∞ is 2.69 and ε₀ is 10.4, and 1/ε∞ − 1/ε₀, as a mean over directions, is 0.274. The longitudinal polar modes that screen most lie between 11 and 192 meV. One mean stands for them only roughly.", "Electrons, at Γ: the conductivity mass is 1.0, and α uses ⟨√m⟩² = 1.0. Summed over the polar modes, α is 5.50, and with a mean phonon of 41 meV the length √(ħ/2mω) is 9.5 Å. The polaron is bound by 251 meV, and its mass is 6.1. The polaron's binding and mass count as no value, since so strongly coupled a carrier may well trap itself and hop, which a large polaron's model doesn't describe.", "Holes, at Γ: the conductivity mass is 2.6, and α uses ⟨√m⟩² = 2.7. Summed over the polar modes, α is 9.49, and with a mean phonon of 39 meV the length √(ħ/2mω) is 6.0 Å. The polaron is bound by 490 meV, and its mass is 240. The polaron's binding and mass count as no value, since so strongly coupled a carrier may well trap itself and hop, which a large polaron's model doesn't describe."]}, "run_times": {"this_property": ["r²SCAN DFPT Γ-point phonons, permittivity and Born charges with their ground state (20 atoms, 49 k-points, further k-points of its own for the field's response): 29 s on 16 vCPUs (AMD EPYC).", "r²SCAN single point with band energies (20 atoms, 49 k-points, bands at 56 k-points): 7 s on 16 vCPUs (Intel Xeon).", "Together these used 9.6 vCPU-minutes."]}}